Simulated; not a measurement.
{"formula": "C8H13CuN5O7", "space_group": "P-1", "property": "refractive index and optical absorption", "method": {"name": "r²SCAN+rVV10 by independent particles, moved to HSE06's gap, without excitons, local fields, phonons or spin–orbit coupling", "program": "dft", "known_error": "We have no test on magnets, and in our tests on 54 other crystals with direct gaps over 1.2 eV, it missed the refractive index measured below the gap by 3% on average."}, "notes": ["In a magnet one shift for all transitions is crude, and those within an ion's own shell, which colour many such crystals, are missing. Local fields, which are strong in a molecule or a molecular ion, would lower the index most along its bonds, and can halve the birefringence, though they hardly changed a carbonate's.", "The onsets share the error of HSE06's gap. In our tests on nine magnetic oxides of copper, HSE06's gap was always wider than the measured one, by 1.4 eV on average.", "Coordinates of k are in the reciprocal axes of the conventional cell.", "The remaining notes are on the crystal's structure and ground state.", "r²SCAN binds monovalent Cu in oxides too weakly against divalent Cu and the metal, by about 0.1 eV for each Cu atom in our test against measurement. So it makes Cu₂O unstable against CuO and Cu, though the real one is stable.", "Without a U, the gap in r²SCAN+rVV10 of a compound with moments on an open d shell can be several times too narrow.", "r²SCAN+rVV10 can choose the wrong magnetic order, or give one to a crystal that really has none."], "caution": "Some of these results are doubtful; see the notes after them.", "values": {"refractive_index_at_long_wavelengths": 1.69, "electronic_permittivity": 2.85, "refractive_index_at_589_nm": 1.72, "refractive_index_at_589_nm_by_polarisation": {"nearly perpendicular to the bc plane": 1.49, "at 3° from b": 1.8, "at 5° from c": 1.84}, "birefringence_at_long_wavelengths": 0.328, "birefringence_at_589_nm": 0.358, "abbe_number": 33, "onset_of_direct_absorption_at_1_per_μm_eV": 4.4, "onset_above_band_gap_eV": 0.75, "onset_of_direct_absorption_at_10_per_μm_eV": 5.22, "direct_absorption_at_589_nm_per_μm": 0, "efficiency_of_an_ideal_solar_cell_0.5_μm_thick_by_direct_absorption_percent": 0.1}, "structure": {"cell": {"a": 6.631, "b": 7.449, "c": 12.976, "alpha": 86.04, "beta": 80.95, "gamma": 72.18}, "sites": [["Cu", "2i", 0.2526, 0.1233, 0.33], ["C", "2i", 0.2322, 0.3618, 0.1343], ["C", "2i", 0.241, 0.1277, 0.9151], ["C", "2i", 0.2496, 0.0808, 0.1002], ["C", "2i", 0.2485, 0.4486, 0.441], ["C", "2i", 0.251, 0.9366, 0.9159], ["C", "2i", 0.2611, 0.8318, 0.0079], ["C", "2i", 0.2667, 0.1398, 0.5508], ["C", "2i", 0.3136, 0.3265, 0.5351], ["O", "2i", 0.112, 0.777, 0.6407], ["O", "2i", 0.1866, 0.6239, 0.4513], ["O", "2i", 0.2615, 0.0462, 0.4736], ["O", "2i", 0.2428, 0.0769, 0.6424], ["O", "2i", 0.2685, 0.3751, 0.3526], ["O", "2i", 0.3045, 0.8537, 0.3031], ["O", "2i", 0.3456, 0.5717, 0.781], ["N", "2i", 0.2297, 0.3725, 0.033], ["N", "2i", 0.2322, 0.2425, 0.8331], ["N", "2i", 0.24, 0.1931, 0.0113], ["N", "2i", 0.2459, 0.1896, 0.1797], ["N", "2i", 0.2607, 0.8998, 0.1015], ["H", "2i", 0.1457, 0.7278, 0.5694], ["H", "2i", 0.1631, 0.8901, 0.637], ["H", "2i", 0.2213, 0.4826, 0.1785], ["H", "2i", 0.2514, 0.4078, 0.6059], ["H", "2i", 0.2642, 0.3689, 0.8337], ["H", "2i", 0.2443, 0.1865, 0.7615], ["H", "2i", 0.2366, 0.7783, 0.3547], ["H", "2i", 0.257, 0.8699, 0.8437], ["H", "2i", 0.2798, 0.8341, 0.2319], ["H", "2i", 0.2714, 0.6838, 0.0061], ["H", "2i", 0.2532, 0.6414, 0.7296], ["H", "2i", 0.489, 0.2896, 0.5266], ["H", "2i", 0.4884, 0.5571, 0.7444]], "relaxed_in": "r²SCAN+rVV10", "starting_structure": "a measured one from the Crystallography Open Database"}, "ground_state": {"method": "r²SCAN+rVV10", "program": "dft", "energy_above_hull_meV_per_atom": 154, "magnetic_order": "ferromagnetic", "kind_of_order_is_decided_in_this_method": false}, "notes_on_the_results": {"notes": ["Every transition is moved up by 1.74 eV, which makes the least direct gap 3.67 eV, as in HSE06. That is also its band gap, to within 0.02 eV.", "The transition across r²SCAN+rVV10's least direct gap, at a point near k = (0.32, 0.38, −0.1), is forbidden or nearly so: its Kane energy 2|p|²/m is under 0.01 eV. The first transition at that point whose mean Kane energy is 1 eV or more lies 1.71 eV higher.", "Direct absorption that is under 1 per μm, but can still matter in a thick piece, begins at the least direct gap of 3.67 eV.", "Some polarisation reaches 1 per μm at 3.71 eV, but from 3.75 to 4.38 eV none does, and only at 5.56 eV do they all. The first polarisation lies at 43° from c and the last nearly perpendicular to the bc plane, 47° apart. In between, the strongest absorption falls back to 0.00 per μm, at 4.26 eV.", "Up to 11 eV, the mean ε₂, smoothed by 0.1 eV, has 5 peaks, of which the lowest in energy and the most prominent are 2.4 at 5.4 eV, 2.1 at 6.2 eV, 2.3 at 7.6 eV and 1.8 at 8.4 eV.", "A weaker band lies below the main absorption, and the onset at 1 per μm may be either's.", "The remaining notes are on the crystal's structure and ground state.", "Its volume ends 6% smaller than in the measured structure from which it began. The calculation leaves out thermal and zero-point expansion.", "The magnetic order is undecided, since the lowest states are too close to rank with confidence."]}, "run_times": {"this_property": ["HSE06 single point with band energies (68 atoms, 18 k-points, bands at 8 k-points, spin-polarised): 2.3 min on 32 vCPUs (Intel Xeon).", "r²SCAN+rVV10 single point with independent-particle optics (68 atoms, 80 k-points, 286 bands, k·p interpolation between the k-points, spin-polarised): 4.7 min on 16 vCPUs (Intel Xeon).", "r²SCAN+rVV10 single point with independent-particle optics (68 atoms, 80 k-points, 1 k-point for the optics, 86 empty bands, spin-polarised): 5.2 min on 16 vCPUs (Intel Xeon).", "Together these used 3.9 vCPU-hours."]}}